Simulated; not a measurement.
{"formula": "Zr2Ni3Ge", "space_group": "P6_3/mmc", "property": "electric field gradients and quadrupole couplings", "method": {"name": "r²SCAN", "program": "our DFT code", "known_error": "In our tests on 74 crystals, 83 quadrupole couplings of various elements lay typically 10% from the measured ones, and within 25% four times in five, though small ones can be far off."}, "notes": ["The gradients are for atoms at rest. Vzz is the tensor's principal value of largest size. A coupling is the size of eQVzz/h, for the isotope's tabulated quadrupole moment Q (Stone, IAEA, INDC(NDS)-0833, 2021).", "The gradient at Ni is less sure than the known error says. In our repeats of gradients over 0.3 × 10²¹ V/m² that passed our other checks, our DFT code's and VASP's sizes differed by over a quarter at 17 of 48 sites of Ni and 12 of 44 of Ir, against 4% of all others."], "caution": "Some of these results are doubtful; see the notes after them.", "values": {"sites": {"Zr": {"Vzz_1e21_V_per_m2": -3.24, "asymmetry": 0.0, "isotope": "91Zr", "quadrupole_coupling_size_MHz": 13.8, "highest_NQR_line_MHz": 4.14}, "Ni": {"Vzz_1e21_V_per_m2": 1.39, "asymmetry": 0.63, "isotope": "61Ni", "quadrupole_coupling_size_MHz": 5.46, "highest_NQR_line_MHz": 2.91}, "Ge": {"Vzz_1e21_V_per_m2": 0.63, "asymmetry": 0.0, "Vzz_axis": "along c", "isotope": "73Ge", "quadrupole_coupling_size_MHz": 3.0, "highest_NQR_line_MHz": 0.501}}}, "structure": {"cell": {"a": 5.036, "c": 7.85}, "sites": [["Zr", "4f", "1/3", "2/3", 0.0544], ["Ni", "6h", 0.83, 0.66, 0.25], ["Ge", "2a", 0, 0, 0]], "relaxed_in": "r²SCAN", "starting_structure": "a calculated one from the Alexandria database"}, "ground_state": {"method": "r²SCAN", "program": "our DFT code", "energy_above_hull_meV_per_atom": 100, "magnetic_order": "none"}, "notes_on_the_results": {"notes": ["By Löwdin's projections, Ge's p orbital along the axis of Vzz holds 1.15 electrons, and the two across it 1.12 each on average. These counts move charge from anions to cations, so they compare only between sites with like neighbours, and to about 0.03 electron. In our tests an imbalance of under 0.2 electron followed the gradient poorly.", "At Zr and Ni, a coarser mesh of k-points may change the gradient by up to a quarter, or by 0.04 × 10²¹ V/m² where it is small."]}, "run_times": {"this_property": ["Our DFT code, r²SCAN single point with electric field gradients (12 atoms, 1,352 k-points): 11 s on 16 vCPUs (Intel Xeon).", "Our DFT code, r²SCAN single point with electric field gradients (12 atoms, 700 k-points): 25 s on 4 vCPUs (Intel Xeon).", "Our DFT code, r²SCAN single point (12 atoms, 700 k-points): 40 s on 4 vCPUs (Intel Xeon).", "Together these used 7.3 vCPU-minutes."]}}